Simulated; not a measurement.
{"formula": "C13H10Cl2N2PtS", "space_group": "P-1", "property": "spin–orbit splittings at the band edges", "method": {"name": "r²SCAN with spin–orbit coupling", "program": "dft", "known_error": "In our tests on 11 semiconductors with no atom heavier than tellurium, r²SCAN's split-off energies were typically 5% under the measured ones (in Carrier and Wei, arXiv:cond-mat/0403409), while its gaps are usually too narrow, and its spin splittings have had only one test against measurement (Sakano et al., arXiv:1205.3005)."}, "notes": ["The bands, and so the gap, were made self-consistent with spin–orbit coupling, with no atom moved.", "The crystal has an inversion, which with time reversal keeps every level twofold, so no band's spins are split.", "Coordinates of k are in the reciprocal axes of the conventional cell."], "caution": "The crystal's structure or ground state is in some doubt; see the notes after the results.", "values": {"r²SCAN_gap_without_the_coupling_eV": 1.6, "r²SCAN_gap_with_the_coupling_eV": 1.55, "valence_top_at": "zone-boundary point k = (0, 0.5, 0)", "conduction_bottom_at": "near k = (0.06, 0.21, 0.08)", "valence_spin_splitting_meV": 0, "valence_spin_splitting_coefficient_α_eV_Å": 0, "conduction_spin_splitting_meV": 0, "conduction_spin_splitting_coefficient_α_eV_Å": 0}, "structure": {"cell": {"a": 7.171, "b": 8.645, "c": 11.03, "alpha": 105.21, "beta": 91.78, "gamma": 97.08}, "sites": [["N", "2i", 0.222, 0.0852, 0.0086], ["N", "2i", 0.2647, 0.9413, 0.9732], ["H", "2i", 0.0817, 0.4432, 0.3649], ["H", "2i", 0.0863, 0.4622, 0.8508], ["H", "2i", 0.1346, 0.3671, 0.1361], ["H", "2i", 0.1851, 0.9712, 0.3872], ["H", "2i", 0.229, 0.3696, 0.9401], ["H", "2i", 0.2818, 0.3657, 0.7835], ["H", "2i", 0.2549, 0.0881, 0.7873], ["H", "2i", 0.3255, 0.9682, 0.5664], ["H", "2i", 0.4098, 0.6909, 0.502], ["H", "2i", 0.4405, 0.5369, 0.6618], ["Pt", "2i", 0.2816, 0.8117, 0.0936], ["C", "2i", 0.1144, 0.3239, 0.3183], ["C", "2i", 0.1309, 0.2101, 0.3856], ["C", "2i", 0.1422, 0.2807, 0.1909], ["C", "2i", 0.1746, 0.0554, 0.3308], ["C", "2i", 0.1874, 0.1266, 0.1341], ["C", "2i", 0.2047, 0.0112, 0.2037], ["C", "2i", 0.2275, 0.436, 0.8688], ["C", "2i", 0.2953, 0.9681, 0.7582], ["C", "2i", 0.3063, 0.8798, 0.847], ["C", "2i", 0.3333, 0.8993, 0.6351], ["C", "2i", 0.3594, 0.7243, 0.8118], ["C", "2i", 0.3817, 0.7432, 0.5992], ["C", "2i", 0.397, 0.6563, 0.6878], ["S", "2i", 0.3913, 0.6198, 0.9287], ["Cl", "2i", 0.0958, 0.2629, 0.5454], ["Cl", "2i", 0.3095, 0.682, 0.2495]], "relaxed_in": "r²SCAN+rVV10", "starting_structure": "a measured one from the Crystallography Open Database"}, "ground_state": {"method": "r²SCAN+rVV10", "program": "dft", "energy_above_hull_meV_per_atom": 338, "magnetic_order": "none"}, "notes_on_the_results": {"notes": ["Without the coupling, neither edge is a threefold level that lies clear of the other bands, so no split-off energy is given.", "The remaining notes are on the crystal's structure and ground state.", "Its volume ends 5% smaller than in the measured structure from which it began. The calculation leaves out thermal and zero-point expansion.", "In our tests on crystals of molecules, so narrow a gap in r²SCAN+rVV10 was typically 25 to 40% narrower than HSE06's."]}, "run_times": {"this_property": ["r²SCAN single point, 2 runs (58 atoms): 12 s (18 k-points) and 42 s (72 k-points) on 16 vCPUs (Intel Xeon).", "r²SCAN single point with band energies, 2 runs (58 atoms, 18 k-points): 19 s (bands at 22 k-points) and 39 s (bands at 81 k-points) on 16 vCPUs (Intel Xeon).", "r²SCAN+SOC single point with band energies (58 atoms, 18 k-points, with a search for the band edges over many further k-points): 47 s on 16 vCPUs (Intel Xeon).", "Together these used 42 vCPU-minutes."]}}